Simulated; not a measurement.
{"formula": "TlCrSnBr6", "space_group": "P312", "property": "relaxed structure and formation energy", "method": {"name": "r²SCAN+U+rVV10 (U = 1 eV on Cr)", "program": "our DFT code", "known_error": "On oxides and halides with a U in our tests, it missed measured formation enthalpies by 0.03 eV per atom and volumes by 2% on average. Its competing phases and elements may have used any of our builds. Put on one zero, their energies agreed within 0.13 meV per atom in nine of ten, but about one magnetic run in fifty ended in another state."}, "notes": ["A learned potential took the relaxation's first steps, and DFT finished it. No distortion of lower symmetry was looked for, except any that an order of spins or orbitals brings, so the crystal may be unstable against one.", "The values with spin–orbit coupling rest on a further run, with no atom moved and the spins started along c. All the others leave it out. In our tests on six compounds, our DFT code and VASP differed by 0.01 eV per atom on average in the coupling's effect on the formation energy.", "The hull is built from a list of measured and predicted phases of these elements, in the same method. Most of those were relaxed by a learned potential and then loosely by DFT, which in a few left the potential's cell as it was.", "The energies of the metals with a U, and of O₂, F₂ and Cl₂, each have a shift that is fitted to measured formation enthalpies.", "Our list of phases has no other structure of this formula, so none was compared.", "Its gap is called direct or indirect in the zone of the magnetic cell, which is twice as large as the crystal's primitive cell and folds its bands.", "In our tests on five chlorides and bromides, the gap in r²SCAN with a U was up to 1.5 eV too narrow.", "r²SCAN+U+rVV10 can choose the wrong magnetic order, or give one to a crystal that really has none."], "structure": {"cell": {"a": 7.205, "c": 6.705}, "sites": [["Tl", "1a", 0, 0, 0], ["Cr", "1d", "1/3", "2/3", 0.5], ["Sn", "1f", "2/3", "1/3", 0.5], ["Br", "6l", 0.0453, 0.3888, 0.2767]], "relaxed_in": "r²SCAN+U+rVV10 (U = 1 eV on Cr)", "before_relaxation": {"source": "a calculated one from the Alexandria database", "space_group": "P312", "cell": {"a": 7.29, "c": 7.017}, "sites": [["Tl", "1a", 0, 0, 0], ["Cr", "1d", "1/3", "2/3", 0.5], ["Sn", "1f", "2/3", "1/3", 0.5], ["Br", "6l", 0.0469, 0.3906, 0.2865]]}}, "values": {"formation_energy_eV_per_atom": -0.871, "energy_above_hull_meV_per_atom": 74, "band_gap_eV": 1.16, "gap_is_direct": false, "least_direct_gap_eV": 1.2, "density_g_per_cm3": 4.71, "volume_Å3_per_atom": 33.5, "magnetic_order": "antiferromagnetic", "kind_of_order_is_decided_in_this_method": true, "net_moment_μB_per_formula_unit": 0.0, "formation_energy_with_spin_orbit_eV_per_atom": -0.846, "band_gap_with_spin_orbit_eV": 1.13, "dimensions_of_bonding": 3, "is_polar": false, "nearest_neighbours_Å": {"Cr–Br": 2.53, "Sn–Br": 2.96, "Tl–Br": 3.24}, "neighbours": {"Tl": "6 Br at 3.24 Å [TlBr₆ octahedron, angles 83 to 97°]", "Cr": "6 Br at 2.53 Å [CrBr₆ octahedron]", "Sn": "6 Br at 2.96 Å [SnBr₆ octahedron, angles 74 to 97°]", "Br": "1 Cr at 2.53 Å, 1 Sn at 2.96 Å and 1 Tl at 3.24 Å"}, "lowest_mixture_of_other_formulas": [{"formula": "TlSn2Br5", "space_group": "I4/mcm", "share_of_atoms": 0.444, "formation_energy_eV_per_atom": -0.884, "structure_is_from": "the Materials Project"}, {"formula": "CrBr3", "space_group": "R-3", "share_of_atoms": 0.296, "formation_energy_eV_per_atom": -0.996, "structure_is_from": "the Materials Project"}, {"formula": "Tl3Cr2Br9", "space_group": "P6_3/m", "share_of_atoms": 0.259, "formation_energy_eV_per_atom": -0.99, "structure_is_by_analogy": true}], "energy_above_that_mixture_meV_per_atom": 74}, "notes_on_the_results": {"notes": ["Through its 6 Br, Tl shares corners with 6 Cr and 6 Sn. Through its 6 Br, Cr shares edges with 3 Sn, and corners with 6 Tl. Through its 6 Br, Sn shares edges with 3 Cr, and corners with 6 Tl.", "The formation energy is relative to hcp Tl, Cr's fitted energy, grey Sn and solid Br₂.", "Occupations of the d shells' natural orbitals, out of 1 for each spin, with U = 1 eV on Cr: Cr, majority 0.99 × 3, 0.42 × 2 and minority 0.25 × 2, 0.08 × 3."]}, "run_times": {"relaxation_and_ground_state": ["The learned potential PET-OMat, first guess at the structure, which DFT may not use (9 atoms): 8 s on 4 vCPUs (AMD EPYC).", "Our DFT code, r²SCAN+U+rVV10 single point, 7 runs: from 12 s (9 atoms, 3×3×3 k-mesh, light settings) to 27 s (9 atoms, 4×4×4 k-mesh, spin-polarised) on 4 vCPUs (Intel Xeon), summing to 2.3 min.", "Our DFT code, r²SCAN+U+rVV10 relaxation, 4 runs (spin-polarised): from 19 s (9 atoms, 150 k-points, 2 steps) to 36 s (9 atoms, 4×4×4 k-mesh, 7 steps) on 16 vCPUs (Intel Xeon), summing to 1.9 min.", "Our DFT code, r²SCAN+U+rVV10 single point with band energies, 4 runs (18 atoms, spin-polarised): from 16 s (12 k-points, bands at 13 k-points) to 91 s (96 k-points, bands at 51 k-points) on 16 vCPUs (Intel Xeon), summing to 4.1 min.", "Our DFT code, r²SCAN+U+rVV10+SOC single point with band energies (18 atoms, 12 k-points, bands at 13 k-points): 45 s on 16 vCPUs (Intel Xeon).", "Together these used 2.0 vCPU-hours."]}}